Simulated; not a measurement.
{"property": "capture of carriers at a defect's level", "host": "β-Si₃N₄", "formula": "Si3N4", "space_group": "P6_3/m", "defect": "Mn on a site of Si", "symbol": "Mn_Si", "level": "(-1/-2)", "series": ["Capture at the levels of Mn_Si in β-Si₃N₄", "Capture at the (-1/-2) level of Mn_Si in β-Si₃N₄, alone and with a neighbouring defect", "Capture at the (-1/-2) level of defects on a site of Si in β-Si₃N₄", "Capture at the (-1/-2) level of Mn on a cation's site, in several hosts"], "method": "Every value is calculated by DFT, and not measured, in our plane-wave PAW DFT code. Each is under its method's name: the screened hybrid HSE06; DD-r²SCAN, which is r²SCAN with a share of 1/ε∞ = 0.248 of unscreened exact exchange; the middle-range hybrid HISS; or plain r²SCAN, whose gap is too narrow. The cell has 168 sites, on r²SCAN's lattice, with one mean-value k-point and smooth cutoffs centred on 480 eV (HSE06 and HISS) and 510 eV (DD-r²SCAN and r²SCAN). Each charge's start came from a search of many sites, shapes and spins in r²SCAN and HSE06. HSE06 relaxed those starts. To find two states that a downhill path joins, one charge's structure is then given the other charge and relaxed. Each method relaxed both states at those spins, and followed each along the line through the minima, with closed shells kept unpolarised. Lower electronic states were searched for at both minima's structures, and not at the other points. The points take a looser SCF tolerance than the default, which moved a test's energy by under 0.2 meV. Where the carrier leaves its orbital on the defect, the difference of the two curves is extended as a straight line. Levels have Kumagai and Oba's correction (Phys. Rev. B 89, 195205), and count from that method's own band edges. The ions beyond the cell are added, as a second vibration that a point charge displaces, to the relaxation energies, Huang–Rhys factors, light, barriers and cross-sections. Cross-sections follow Alkauskas, Yan and Van de Walle (Phys. Rev. B 90, 075202), on each method's anharmonic curves. All take HSE06's electron–phonon coupling with the bands within 26 meV of the edge, uncorrected for the cell's charge, and a point charge's Sommerfeld factor at HSE06's harmonic mean mass. That analysis is by our own code. There is no spin–orbit coupling, dispersion term, vibrational entropy or narrowing of the gap by vibrations.", "lab_check": {"result": "This kind missed most of the marks that were set before it was compared with measurements. Only its levels passed. The figures are HSE06's, mostly for Si, Ge and GaN, and no gate oxide or silicon nitride was checked.", "levels": "Passed in HSE06 and DD-r²SCAN, and missed in the other two. 55 of 57 were found, and missed by 0.13 eV on average (10% of the gap), and by up to 0.67. DD-r²SCAN's missed by 0.13, HISS's by 0.18 and r²SCAN's by 0.28. Differences within a host missed by 0.14 eV, which is 90% of their mean size, though those over 0.2 eV had the right sign in 93% of pairs. The only three in oxides (Ga₂O₃ and ZnO) were all about 0.4 eV too shallow (34 to 71% of their depth). HSE06's gaps of GaN and AlN are 8% too narrow, and the other hybrids' 5 to 16% too wide. Oxides' gaps may be further off.", "relaxation_energies": "Missed. 20 were too large by 0.17 eV on average (53% of the measured mean), as an offset and not a factor, and the other hybrids' were larger still. In GaN about 0.07 eV of that comes from how the measured ones are defined. Changes within a host were good to 28%, and those over 0.1 eV had the right sign in 96% of pairs. Ten phonon energies were 37% too low, largely as they leave out the ions beyond the cell.", "light": "Missed. All 16 energies were too low, by 0.45 eV on average (17%; DD-r²SCAN's missed by 12% and HISS's by 11%) and by up to 1.3 in ZnO, though changes over 0.2 eV within a host all had the right sign. Ten widths in GaN were within 11% on average, but their order was unreliable.", "cross_sections": "Missed badly. 30 of 44 got a value. The 16 that release under three times their relaxation energy were off by a median factor of 10, and by up to 10⁵. The other 14 were off by a median factor of about 6,000, and by up to 10¹⁰ or more, nearly all too low, as were all 7 at attractive centres.", "barriers": "Missed. The cross-sections' own had a value for only 11, which missed by 0.02 eV on average, or as much as their size. Of the 16 classical barriers on the curves, 8 were under 0.1 eV, and the rest were 0.12 to 2.3 eV. So a high barrier or a small cross-section here doesn't show that the real capture is slow."}, "known_error": "A random sample, of 69 levels of 25 defects, was repeated in HSE06 in a cell about twice as large, at one k-point. In gaps over 2 eV the levels moved by 0.3% of the gap on average, the relaxation energies by 1.5% of their mean and the barriers by 5% of theirs. In narrower gaps those were 1.3%, 7% and 27%, the last mostly in a few cases. Cross-sections typically moved under twofold, but at worst by over 10⁵ (in Ge). By the later, fuller set of those repeats, about one in nine distances between the minima, and one in seven Huang–Rhys factors, moved by 10% or more. Searching 26 crossings in all coordinates changed their barriers by about 20% of their mean, and lowered 5 by over 0.1 eV. In a small cell, VASP's HSE06 repeated 172 sums of the two relaxation energies to 0.3% of their mean in the wider gaps, and to 0.5% in the narrower. In one more it ended in another electronic state, and was 55% higher. A barrier that rests on an extended curve is rough. Searching 47 defects again, with three times the random moves, found a state that was over 0.1 eV lower at 5 of their 154 stable charges (3%), all in oxides.", "definitions": "Q is the mass-weighted distance along the straight line from the higher charge's minimum (x = 0) to the lower's (x = 1). A charge's relaxation energy is its energy at the other's structure above its own minimum. Its phonon energy is from the cell's curvature along Q about that minimum, and its Huang–Rhys factor counts the phonons in its relaxation. A barrier on the curves is the least classical energy at which the two states meet, with the carrier at its band's edge. Tunnelling or a crossing off the line can make a real activation energy far lower, and a repulsive centre's field adds to it. Marcus's is (released − λ)²/4λ, for the mean relaxation energy λ, where the two are within twofold. A capture is inverted if it releases more than the final charge's relaxation energy. Light's energies are vertical ones, between the level and that band's edge. They're given where they lie in the gap and both charges keep the carrier on the defect, and don't show that it glows. A width is at half height, for a Gaussian. It takes one vibration along the line for all those in the cell, and so is narrower than they would give wherever soft and stiff ones both take part. A cross-section is for direct capture by many phonons alone, into one final structure, and is the coefficient over √(3kT/m), with the density-of-states mass. It leaves out capture through excited or hydrogen-like states, other vibrations, Auger capture and light, so a real one can be far larger. The carrier is taken to be in its band, though many oxides trap holes by themselves. A host's atom between the sites, with an empty site beside it, has sometimes just swung aside by about 1 Å, with its bonds whole. A small v is a vacancy.", "band_gap_eV": {"HSE06": 5.77, "DD-r²SCAN": 6.95, "HISS": 6.62, "r²SCAN": 4.99}, "level_above_valence_band_eV": {"HSE06": 2.88, "DD-r²SCAN": 3.23, "HISS": 3.12, "r²SCAN": 2.6}, "distance_between_the_minima_u½Å": {"HSE06": 1.03, "DD-r²SCAN": 1.04, "HISS": 1.05, "r²SCAN": 0.97}, "longest_move_of_an_atom_Å": {"HSE06": 0.11, "DD-r²SCAN": 0.12, "HISS": 0.12, "r²SCAN": 0.1}, "part_of_each_relaxation_energy_from_ions_beyond_the_cell_eV": 0.21, "states": [{"charge": -1, "net_spin_μB": 4, "structure_in_HSE06": "One Mn lies on a 4-fold site of Si, with 4 N at 1.84 to 1.93 Å.", "relaxation_energy_eV": {"HSE06": 0.81, "DD-r²SCAN": 0.84, "HISS": 0.89, "r²SCAN": 0.73}, "phonon_energy_meV": {"HSE06": 72, "DD-r²SCAN": 74, "HISS": 75, "r²SCAN": 71}, "Huang_Rhys_factor": {"HSE06": 10.0, "DD-r²SCAN": 10.0, "HISS": 11.0, "r²SCAN": 9.0}}, {"charge": -2, "net_spin_μB": 5, "structure_in_HSE06": "One Mn lies on a 4-fold site of Si, with 4 N at 1.97 to 1.99 Å.", "relaxation_energy_eV": {"HSE06": 0.82, "DD-r²SCAN": 0.87, "HISS": 0.91, "r²SCAN": 0.74}, "phonon_energy_meV": {"HSE06": 67, "DD-r²SCAN": 69, "HISS": 70, "r²SCAN": 68}, "Huang_Rhys_factor": {"HSE06": 11.0, "DD-r²SCAN": 11.0, "HISS": 12.0, "r²SCAN": 9.5}}], "electron_capture": {"reaction": "Mn_Si(-1) + e⁻ → Mn_Si(-2)", "centre": "repulsive", "energy_released_eV": {"HSE06": 2.89, "DD-r²SCAN": 3.72, "HISS": 3.5, "r²SCAN": 2.39}, "barrier_on_the_curves_eV": {"DD-r²SCAN": "over 2.5"}, "Marcus's_barrier_eV": {"HSE06": 1.32, "DD-r²SCAN": 2.41, "HISS": 1.89, "r²SCAN": 0.93}, "emitted_light_eV": {"HSE06": 2.07, "DD-r²SCAN": 2.86, "HISS": 2.6, "r²SCAN": 1.65}, "its_width_at_0_K_eV": {"HSE06": 0.63, "DD-r²SCAN": 0.65, "HISS": 0.67, "r²SCAN": 0.6}, "absorbed_light_that_frees_the_carrier_eV": {"HSE06": 3.69, "DD-r²SCAN": 4.56, "HISS": 4.39, "r²SCAN": 3.12}, "doubts_on_the_cross_section": "In HSE06 the capture releases over three times its relaxation energy, where one vibration gives far too little, and other routes usually take over.", "direct_multiphonon_cross_section_at_300_K_cm²": {"HSE06": "under 1e-24", "DD-r²SCAN": "under 1e-24", "HISS": "under 1e-24", "r²SCAN": "under 1e-24"}, "in_HSE06": {"coupling_eV_per_u½Å": 0.0048, "coupling_taken_at": "Mn_Si(-2)", "Sommerfeld_factor_at_300_K": 0.0019}}, "hole_capture": {"reaction": "Mn_Si(-2) + h⁺ → Mn_Si(-1)", "centre": "attractive", "energy_released_eV": {"HSE06": 2.88, "DD-r²SCAN": 3.23, "HISS": 3.12, "r²SCAN": 2.6}, "barrier_rests_on_an_extended_curve_in": "HSE06, DD-r²SCAN, HISS and r²SCAN", "Marcus's_barrier_eV": {"HSE06": 1.31, "DD-r²SCAN": 1.65, "HISS": 1.38, "r²SCAN": 1.17}, "emitted_light_eV": {"HSE06": 2.07, "DD-r²SCAN": 2.39, "HISS": 2.23, "r²SCAN": 1.87}, "its_width_at_0_K_eV": {"HSE06": 0.6, "DD-r²SCAN": 0.61, "HISS": 0.63, "r²SCAN": 0.58}, "absorbed_light_that_frees_the_carrier_eV": {"HSE06": 3.7, "DD-r²SCAN": 4.1, "HISS": 4.03, "r²SCAN": 3.34}, "doubts_on_the_cross_section": "In HSE06 the capture releases over three times its relaxation energy, where one vibration gives far too little, and other routes usually take over. An attractive centre often captures much faster through its hydrogen-like states.", "direct_multiphonon_cross_section_at_300_K_cm²": {"HSE06": 1.4e-23, "DD-r²SCAN": "under 1e-24", "HISS": 3e-24, "r²SCAN": 1.3e-22}, "in_HSE06": {"coupling_eV_per_u½Å": 0.0025, "coupling_taken_at": "Mn_Si(-1)", "Sommerfeld_factor_at_300_K": 41.0, "coefficient_at_300_K_cm³_per_s": 1.6e-16, "cross_section_cm²": {"150 K": 1.4e-23, "450 K": 3.4e-23}, "its_activation_energy_near_300_K_eV": 0.03}}, "agreement_between_methods": {"the_level_lies": {"in the gap's lower half": "HSE06, DD-r²SCAN and HISS", "in the gap's upper half": "r²SCAN"}, "the_lower_barrier_on_the_curves_is": {"the electron's": "HSE06 and r²SCAN", "the hole's": "DD-r²SCAN and HISS"}, "the_electron's_capture_is": {"inverted": "HSE06, DD-r²SCAN, HISS and r²SCAN"}, "the_hole's_capture_is": {"inverted": "HSE06, DD-r²SCAN, HISS and r²SCAN"}, "range_of_λ_among_the_hybrids_as_percent_of_its_mean": 10}, "atoms_in_HSE06": {"orbital_that_takes_the_carrier": "By Löwdin's projections at x = 0.5 and one k-point, which can make like atoms differ, it has 54% on Mn1 (mostly d), 19% on N1 (mostly p) and 9% on N2 (mostly p), and 1% on the half of the atoms that is furthest from the defect.", "bonds_and_near_distances_that_change_most_Å_from_-1_to_-2": ["N1–Mn1 1.844 → 1.985", "N2–Mn1 1.887 → 1.984", "Si1–N1 1.699 → 1.644", "Si2–N1 1.692 → 1.642", "N3–Mn1 1.931 → 1.975", "N4–Mn1 1.932 → 1.975"], "columns": "atom | place at x = 0, in Å from the defect's middle | move to x = 1, in Å | moments at x = 0 and 1, in μB | Bader charges likewise", "nearest_atoms": ["N1 | -0.27 -1.82 0.00 | 0.00 -0.11 0.00 | 0.01 0.08 | -2.10 -2.30", "N2 | -1.75 0.72 0.00 | -0.03 0.07 0.00 | 0.06 0.09 | -2.18 -2.30", "N3 | 0.89 0.53 1.63 | 0.04 0.01 0.06 | 0.08 0.08 | -2.24 -2.31", "N4 | 0.89 0.54 -1.63 | 0.04 0.01 -0.06 | 0.08 0.08 | -2.24 -2.31", "Si1 | 1.14 -2.76 0.00 | -0.01 -0.02 0.00 | 0.01 0.03 | 3.19 3.19", "Si2 | -1.86 -2.40 0.00 | 0.02 -0.03 0.00 | 0.02 0.02 | 3.19 3.19", "N5 | -1.70 -4.13 0.00 | -0.07 -0.04 0.00 | -0.01 0.00 | -2.39 -2.40"]}, "curves_in_HSE06": {"columns": "x | Q in u½Å | the cell's energy in eV above its own minimum, of Mn_Si(-1) | of Mn_Si(-2). Brackets mark a point that the curve leaves out, as one charge's electrons are changing their state there or before it, and a dash one that wasn't obtained.", "points": ["-1.83 | -1.89 | 2.622 | 5.550", "-0.93 | -0.96 | 0.617 | 2.428", "-0.47 | -0.49 | 0.151 | 1.369", "0.00 | 0.00 | 0.000 | 0.615", "0.25 | 0.26 | 0.040 | 0.340", "0.50 | 0.52 | 0.157 | 0.149", "0.75 | 0.78 | 0.345 | 0.037", "1.00 | 1.03 | 0.600 | 0.000", "1.49 | 1.54 | 1.271 | 0.133", "2.04 | 2.11 | (2.272) | 0.589", "2.62 | 2.71 | (3.479) | 1.389", "3.24 | 3.35 | – | 2.588"]}, "host_crystal": {"primitive_cell_Å": ["0.0000 0.0000 -2.9061", "3.8027 -6.5865 0.0000", "-7.6055 0.0000 0.0000"], "supercell_matrix": [[0, 2, 1], [0, 1, -1], [-4, -1, 0]], "nearest_image_Å": 13.2, "means_over_directions_in_r²SCAN": {"optical_permittivity": 4.02, "static_permittivity": 7.75, "mean_longitudinal_optical_phonon_meV": 130}, "masses_of_one_band_and_valley_in_HSE06": {"electron": {"density_of_states": 0.71, "harmonic_mean": 0.47}, "hole": {"density_of_states": 1.0, "harmonic_mean": 0.96}}}, "run_times": ["HSE06 relaxation and search for lower electronic states in our DFT code, 3 runs (168 atoms): 22 to 33 s each on one H100.", "HSE06 in our DFT code: both charges' relaxations, the points of both curves, and the searches for lower electronic states (168 atoms): 182 s on one H100.", "HSE06 relaxation of the perfect supercell, and band edges in the primitive cell, in our DFT code (168 atoms): 27 s on one H200.", "HSE06 electron–phonon couplings with the band edges in our DFT code (168 atoms): 131 s on one H100.", "DD-r²SCAN in our DFT code: both charges' relaxations, the points of both curves, and the searches for lower electronic states (168 atoms): 229 s on one H100.", "DD-r²SCAN relaxation of the perfect supercell, and band edges in the primitive cell, in our DFT code (168 atoms): 17 s on one H200.", "HISS in our DFT code: both charges' relaxations, the points of both curves, and the searches for lower electronic states (168 atoms): 234 s on one H100.", "HISS relaxation of the perfect supercell, and band edges in the primitive cell, in our DFT code (168 atoms): 37 s on one H200.", "r²SCAN in our DFT code: both charges' relaxations, the points of both curves, and the searches for lower electronic states (168 atoms): 699 s on 32 vCPUs (AMD EPYC 9755).", "r²SCAN relaxation of the perfect supercell, and band edges in the primitive cell, in our DFT code (168 atoms): 12 s on 32 vCPUs (AMD EPYC)."]}